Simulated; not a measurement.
{"formula": "Fe2TaIn", "space_group": "Fm-3m", "property": "Bader charges", "method": {"name": "r²SCAN, with Bader's analysis of the density", "program": "our DFT code", "known_error": "In our tests on over 100 crystals, our DFT code's and VASP's mean charges of an element differed by 0.01 e in the median, and by about 0.3 e at most, in perchlorates, where our DFT code's match a calculation with all the electrons."}, "notes": ["A Bader charge is not an oxidation state: in a salt it's usually smaller, and in an alloy it also counts how the atoms share the space.", "Our own script averages the atoms' charges, and gives any maximum of the density on a bond between two like atoms of a non-metal or metalloid to those atoms.", "Electrons between the atoms, as in an electride, count as an atom's unless the density has a maximum there.", "The values leave out spin–orbit coupling.", "The remaining notes are on the crystal's structure and ground state.", "r²SCAN puts the magnetic metals Cr, Fe and Co too low in energy beside many of their compounds, so one that has been made can seem unstable, most of all where that element is among its competing phases.", "r²SCAN can give a metal moments that are too large, or that the real one lacks, and can choose the wrong order."], "caution": "The crystal's structure or ground state is in some doubt; see the notes after the results.", "values": {"mean_charges_e": {"Fe": -0.34, "Ta": 0.71, "In": -0.03}, "mean_basin_volumes_Å3": {"Fe": 13.7, "Ta": 15.9, "In": 16.7}}, "structure": {"cell": {"a": 6.215}, "sites": [["Fe", "8c", 0.25, 0.25, 0.25], ["Ta", "4a", 0, 0, 0], ["In", "4b", 0.5, 0.5, 0.5]], "relaxed_in": "r²SCAN", "starting_structure": "a calculated one from the Open Quantum Materials Database"}, "ground_state": {"method": "r²SCAN", "program": "our DFT code", "energy_above_hull_meV_per_atom": 101, "magnetic_order": "antiferromagnetic"}, "notes_on_the_results": {"notes": ["The remaining notes are on the crystal's structure and ground state.", "In its magnetic order, a distortion strains the crystal by up to 0.9%, which is averaged out in the structure that is given."]}, "run_times": {"this_property": ["Our DFT code, r²SCAN single point with Bader charges (8 atoms, 720 k-points, spin-polarised): 2.0 min on 4 vCPUs (Intel Xeon)."]}}